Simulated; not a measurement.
{"formula": "Ta2As", "space_group": "Pnnm", "property": "surface energy and work function", "of": {"face": "(1 0 0)", "terminations": ["TaAs, with Ta at 0.59 Å beneath it as cut", "2 As, with TaAs at 0.70 Å beneath it as cut"]}, "method": {"name": "r²SCAN on a slab", "program": "dft", "known_error": "In our r²SCAN tests, work functions were 0.2 eV too low on average and up to 0.7 (37 faces of 16 crystals), and five elements' mean surface energies within 21% of measurement; compounds' are untested."}, "notes": ["The surface stress is rough: in our test on one face of a metal, it went from 0.8 to 1.9 N/m with the mesh and the thickness.", "The cut breaks 25.3 Ta–As (2.58 to 3.09 Å) and 23.3 Ta–Ta (3.19 to 3.56 Å) bonds per nm², for the two new faces together.", "The slab's two sides differ, so its energy and stress are their means, and any pair of numbers is in the order of the terminations.", "The slab is bare and stoichiometric. A learned potential (PET-OMat) chose its cut and starting positions, from which r²SCAN relaxed it, with its middle held. A reconstruction may have been missed, and no other thickness was tried.", "The values leave out spin–orbit coupling."], "structure": {"cell": {"a": 11.883, "b": 14.802, "c": 3.476}, "sites": [["Ta", "4g", 0.0274, 0.1099, 0], ["Ta", "4g", 0.0873, 0.5792, 0], ["Ta", "4g", 0.307, 0.7034, 0], ["Ta", "4g", 0.3585, 0.4776, 0], ["Ta", "4g", 0.386, 0.9279, 0], ["Ta", "4g", 0.4173, 0.2432, 0], ["As", "4g", 0.0768, 0.2962, 0], ["As", "4g", 0.1891, 0.8494, 0], ["As", "4g", 0.2524, 0.0816, 0]], "relaxed_in": "r²SCAN", "starting_structure": "a calculated one from the Materials Project", "slab": {"atoms": 36, "thickness_A": 11.9, "surface_cell": {"a": 3.48, "b": 14.8, "gamma": 90.0}}}, "values": {"mean_surface_energy_J_per_m2": 1.7, "work_function_eV": [4.1, 4.52], "mean_tensile_surface_stress_averaged_over_directions_N_per_m": 2.2, "outer_atoms_move_out_from_slab_middle_A": [{"Ta": -0.23, "As": 0.14}, {"As": {"least": -0.1, "greatest": 0.04}}]}, "ground_state": {"method": "r²SCAN", "program": "dft", "energy_above_hull_meV_per_atom": 11, "magnetic_order": "none"}, "notes_on_the_results": {"notes": ["Another cut of this face gives 1.6 J/m².", "Another cut of this face gives 1.54 J/m²."]}, "run_times": {"this_property": ["The learned potential PET-OMat, first guess at the structure, which DFT may not use (36 atoms): 10 s on 4 vCPUs (AMD EPYC).", "The learned potential PET-OMat, screening and relaxations of candidate slabs, 4 runs: from 74 s (at most 112 atoms, 1 face) to 6.5 min (at most 112 atoms, 10 faces) on 16 vCPUs (AMD EPYC), summing to 12 min.", "r²SCAN relaxation in a fixed cell, 5 runs (cell with vacuum): from 80 s (36 atoms, 44 k-points, 6 steps) to 8.4 min (72 atoms, 22 k-points, 6 steps) on 16 vCPUs, summing to 17 min.", "r²SCAN single point, 9 runs: from 40 s (36 atoms, 80 k-points, cell with vacuum) to 4.0 min (72 atoms, 32 k-points, cell with vacuum) on 16 vCPUs, summing to 19 min.", "Together these used 13 vCPU-hours.", "These runs were for 5 cuts of its faces together."]}}